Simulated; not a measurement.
{"formula": "C16H14N2NiO5", "space_group": "P-1", "property": "effective masses", "method": {"name": "r²SCAN+rVV10 without spin–orbit coupling or phonons, as the bare bands' conductivity masses, averaged over each edge's carriers at 300 K", "program": "The DFT code and BoltzTraP2 26.3.1"}, "notes": ["A carrier's mass is the harmonic mean over directions.", "The distance to the next band is the least at one k-point, among the states within 0.1 eV of the edge.", "The moments are held in their order, which a real crystal may have lost at 300 K. Another order, even of nearly the same energy, can halve or double a heavy mass.", "Values are capped at 50 mₑ. A heavier mass is only rough, and the interpolation's noise can make it far too light.", "Coordinates of k are in the reciprocal axes of the conventional cell.", "The remaining notes are on the crystal's structure and ground state.", "Without a U, the gap in r²SCAN+rVV10 of a compound with moments on an open d shell can be several times too narrow.", "r²SCAN+rVV10 can choose the wrong magnetic order, or give one to a crystal that really has none."], "caution": "Some of these results are doubtful; see the notes after them.", "values": {"electron_mass_mₑ": 5.0, "electron_masses_by_direction_mₑ": {"at 2° from a": 1.8, "at 11° from the normal to the ab plane": 23, "normal to the ac plane": "over 50"}, "electron_density_of_states_mass_mₑ": 7.3, "effective_density_of_conduction_states_at_300_K_per_cm3": 5e+20, "conduction_bottom_at": "zone-boundary point k = (0, 0.5, −0.5)", "distance_to_the_next_conduction_band_of_its_spin_eV": 0.03, "hole_mass_mₑ": "over 50", "hole_masses_by_direction_mₑ": {"at 4° from b": 40, "at 16° from a": "over 50", "normal to the ab plane": "over 50"}, "hole_density_of_states_mass_mₑ": 16, "effective_density_of_valence_states_at_300_K_per_cm3": 1.6e+21, "valence_top_at": "zone-boundary point k = (−0.5, 0.5, 0.5)", "distance_to_the_next_valence_band_of_its_spin_eV": 0.39}, "structure": {"cell": {"a": 7.387, "b": 10.018, "c": 10.213, "alpha": 96.27, "beta": 106.23, "gamma": 101.58}, "sites": [["N", "2i", 0.0148, 0.305, 0.1304], ["N", "2i", 0.3896, 0.3887, 0.2774], ["H", "2i", 0.0287, 0.2441, 0.7976], ["H", "2i", 0.0885, 0.097, 0.5872], ["H", "2i", 0.1787, 0.0989, 0.955], ["H", "2i", 0.1746, 0.4088, 0.5325], ["H", "2i", 0.2039, 0.8725, 0.5433], ["H", "2i", 0.224, 0.8496, 0.9834], ["H", "2i", 0.2605, 0.1296, 0.754], ["H", "2i", 0.3154, 0.8328, 0.3409], ["H", "2i", 0.3172, 0.4387, 0.9351], ["H", "2i", 0.3602, 0.0267, 0.5401], ["H", "2i", 0.3462, 0.6552, 0.6441], ["H", "2i", 0.3903, 0.1127, 0.0591], ["H", "2i", 0.3632, 0.2312, 0.5474], ["H", "2i", 0.4473, 0.6944, 0.0279], ["Ni", "2i", 0.2159, 0.1944, 0.206], ["C", "2i", 0.0246, 0.9536, 0.7143], ["C", "2i", 0.0287, 0.4609, 0.8363], ["C", "2i", 0.0591, 0.6813, 0.2224], ["C", "2i", 0.0857, 0.4417, 0.1836], ["C", "2i", 0.17, 0.0481, 0.6671], ["C", "2i", 0.1709, 0.7396, 0.9433], ["C", "2i", 0.2255, 0.5113, 0.916], ["C", "2i", 0.2505, 0.724, 0.2984], ["C", "2i", 0.287, 0.4867, 0.2618], ["C", "2i", 0.2963, 0.6504, 0.9686], ["C", "2i", 0.2948, 0.9706, 0.6082], ["C", "2i", 0.3275, 0.4357, 0.5915], ["C", "2i", 0.3698, 0.6276, 0.3203], ["C", "2i", 0.4224, 0.5731, 0.6533], ["C", "2i", 0.4319, 0.3358, 0.602], ["C", "2i", 0.4524, 0.9349, 0.7203], ["O", "2i", 0.0067, 0.0089, 0.1721], ["O", "2i", 0.0705, 0.1619, 0.3594], ["O", "2i", 0.2874, 0.1643, 0.0279], ["O", "2i", 0.4214, 0.1122, 0.3209], ["O", "2i", 0.4464, 0.9508, 0.8421]], "relaxed_in": "r²SCAN+rVV10", "starting_structure": "a measured one from the Crystallography Open Database"}, "ground_state": {"method": "r²SCAN+rVV10", "program": "dft", "energy_above_hull_meV_per_atom": 148, "magnetic_order": "antiferromagnetic", "kind_of_order_is_decided_in_this_method": false}, "notes_on_the_results": {"notes": ["Electrons, whose edge lies at the zone-boundary point k = (0, 0.5, −0.5): 1.82 mₑ at 2° from a, 22.6 at 11° from the normal to the ab plane and 200 normal to the ac plane, with a harmonic mean of 5.01. Their density-of-states mass, with all bands and valleys, is 7.33 mₑ. At the edge's own wavevector, the next band of its spin lies 0.04 eV higher. Among the states within 0.1 eV of the edge, that vertical distance falls to about 0.03 eV.", "Holes, whose edge lies at the zone-boundary point k = (−0.5, 0.5, 0.5): 39.8 mₑ at 4° from b, 150 at 16° from a and 6400 normal to the ab plane, with a harmonic mean of 94. Their density-of-states mass, with all bands and valleys, is 16.1 mₑ. At the edge's own wavevector, the next band of its spin lies 0.46 eV lower. Among the states within 0.1 eV of the edge, that vertical distance falls to about 0.39 eV.", "The gap of these bands, 1.96 eV, is well under HSE06's, 3.45, but HSE06 can overstate the gaps of such compounds, so either may be the nearer.", "The remaining notes are on the crystal's structure and ground state.", "Its volume ends 6% smaller than in the measured structure from which it began. The calculation leaves out thermal and zero-point expansion.", "The magnetic order is undecided, since the lowest states are too close to rank with confidence."], "on_the_method": {"known_error": "We have no test on magnets or on bands as narrow as its electrons' and holes', whose masses depend strongly on the functional, and whose real carriers often hop as small polarons."}}, "run_times": {"this_property": ["r²SCAN+rVV10 single point with band energies, 5 runs (76 atoms, 60 k-points, spin-polarised): from 2.0 min (bands at 2 k-points) to 9.8 min (bands at 320 k-points) on 16 vCPUs (AMD EPYC), summing to 29 min.", "BoltzTraP2, band interpolation and Boltzmann transport (76 atoms, 14 bands, 285 irreducible k-points): 4 s on 4 vCPUs (AMD EPYC).", "Together these used 7.6 vCPU-hours."]}}